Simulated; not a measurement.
{"formula": "VFe2Co", "space_group": "F-43m", "property": "band gap", "method": {"name": "HSE06, without phonons or spin–orbit coupling", "program": "dft", "known_error": "In our tests HSE06 closed several narrow gaps, of up to 0.3 eV, and an optical one of 0.75 eV. A zero can also be false where the real crystal has a lower symmetry."}, "notes": ["The remaining notes are on the crystal's structure and ground state.", "r²SCAN puts the magnetic metals Cr, Fe and Co too low in energy beside many of their compounds, so one that has been made can seem unstable, most of all where that element is among its competing phases.", "r²SCAN can give a metal moments that are too large, or that the real one lacks, and can choose the wrong order."], "caution": "Some of these results are doubtful; see the notes after them.", "structure": {"cell": {"a": 5.733}, "sites": [["V", "4a", 0, 0, 0], ["Fe", "4b", 0.5, 0.5, 0.5], ["Fe", "4c", 0.25, 0.25, 0.25], ["Co", "4d", 0.75, 0.75, 0.75]], "relaxed_in": "r²SCAN", "starting_structure": "a calculated one from the Open Quantum Materials Database"}, "values": {"band_gap_eV": 0.0}, "ground_state": {"method": "r²SCAN", "program": "dft", "energy_above_hull_meV_per_atom": 70, "band_gap_eV": 0.0, "magnetic_order": "ferrimagnetic"}, "notes_on_the_results": {"notes": ["Neither spin has a gap at the Fermi level in HSE06.", "The moments change markedly in HSE06: one on V is 1.64 μB, against 0.80 μB in r²SCAN.", "In a metal a hybrid usually overstates the moments of d electrons, so the larger moment needn't be the right one."]}, "run_times": {"this_property": ["HSE06 single point with band energies (4 atoms, 7×7×7 k-mesh, bands at 7 k-points, spin-polarised): 31 s on 16 vCPUs (Intel Xeon).", "HSE06 single point (4 atoms, 7×7×7 k-mesh, spin-polarised): 14 s on 16 vCPUs (AMD EPYC).", "Together these used 12 vCPU-minutes."]}}